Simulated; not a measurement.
{"formula": "MgZn2Te3", "space_group": "Cc", "property": "point defect", "of": {"defect": "interstitial Te"}, "method": {"name": "r²SCAN+rVV10 supercell at one k-point, searched from several starting structures in PBEsol, corrected for its size, and set against HSE06's band edges", "program": "VASP 6.6.1, with our DFT code for the band edges and the permittivity, and pydefect 0.10.1 for the correction", "known_error": "This sort of defect wasn't checked systematically, but donors' levels deeper than 0.1 eV were 0.4 eV from measured ones on average, and anion vacancies' 0.6 eV; formation energies were 0.5 eV off for Schottky and Frenkel pairs, nearly all in halides, and a like calculation of neutral oxygen vacancies was 0.8 eV off."}, "notes": ["Charges from +4 to −2 were calculated, in a supercell of 48 atoms whose images lie 11.6 Å apart. There, at one mean-value k-point, away from Γ, VASP relaxed 25 defect structures with PBEsol, and then, with r²SCAN+rVV10, the best at each charge that the defect held. A relaxation stops, often at its first step in the second functional, once it is predicted to gain under 4 meV more in the first or 8 meV in the second, and that gain is counted. One that runs out of steps may have up to 50 meV left. The size correction (after Kumagai and Oba) uses a static permittivity of 9.2 to 9.3 by axis.", "The remaining notes are on the crystal's structure and ground state.", "The gap in r²SCAN+rVV10 is typically 20 to 30% too narrow, by our tests.", "With spin–orbit coupling a gap in r²SCAN+rVV10 is usually too narrow, so it needn't be nearer the real one than the gap without."], "caution": "Some of these results are doubtful; see the notes after them.", "structure": {"cell": {"a": 7.594, "b": 13.187, "c": 7.57, "beta": 109.24}, "sites": [["Mg", "4a", 0, 0.0854, 0], ["Zn", "4a", 0.0005, 0.2537, 0.4993], ["Zn", "4a", 0.0011, 0.417, -0.0005], ["Te", "4a", 0.3681, 0.4094, 0.1139], ["Te", "4a", 0.3702, 0.2424, 0.6284], ["Te", "4a", 0.3875, 0.082, 0.1295]], "relaxed_in": "r²SCAN+rVV10", "starting_structure": "a calculated one from the Alexandria database"}, "values": {"stable_charges": null, "transition_levels": null, "formation_energy_with_fermi_level_at_valence_band_top_eV": null, "formation_energy_with_fermi_level_in_mid_gap_eV": null}, "ground_state": {"method": "r²SCAN+rVV10", "program": "our DFT code", "energy_above_hull_meV_per_atom": 15, "magnetic_order": "none"}, "notes_on_the_results": {"notes": ["The band edges are HSE06's, by our DFT code, 2.6 eV apart. Aligned by the mean electrostatic potential, HSE06's valence-band top lies 0.27 eV below r²SCAN+rVV10's, and its conduction-band bottom 0.15 eV above r²SCAN+rVV10's, whose gap is 2.17 eV with the supercell's settings. These values leave out spin–orbit coupling, which narrows the ground state's gap by 0.25 eV. Unless it is said below, a deep level stays put while those edges move, so its depth changes by that edge's shift.", "The defect's levels aren't settled, since at a charge of −2 the whole cell rearranged. Started from the same rearrangement, the perfect supercell gains nothing that matters in PBEsol, so the rearrangement is the defect's own, and reaches too far for this cell.", "The study goes on without counting those runs of the defect, so none of the numbers below is settled. As the Fermi level rises through the gap, the defect's charge goes from +3 to +1, then 0, then −2. (+3/+1) lies 0.01 eV above the valence-band top and 2.57 eV below the conduction-band bottom. It takes more than one electron at once, but there the charge +2 lies 0.02 eV higher, so near that a negative U isn't shown. (+1/0) lies 0.27 eV above the valence-band top and 2.32 eV below the conduction-band bottom. (0/−2) lies 2.29 eV above the valence-band top and 0.29 eV below the conduction-band bottom. It takes more than one electron at once, but there the charge −1 lies 0.05 eV higher with its hole self-trapped (and its self-interaction taken out), so near that a negative U isn't shown.", "At a charge of −2, it has 2 Zn at 2.56 Å and 2 Mg at 2.71 to 3.04 Å, and 2 Te atoms have moved 0.8 to 0.9 Å away from it. At a charge of 0, it has 1 Zn at 2.55 Å, 1 Te at 2.73 Å and 2 Mg at 2.86 Å, and one Te atom has moved 1.4 Å away from it. At a charge of +1, with one unpaired electron and 64% of the atoms' spin on three Te, it has 1 Zn at 2.61 Å, 1 Te at 2.69 Å and 2 Mg at 2.95 Å, and one Te atom has moved 1.4 Å away from it. At a charge of +3, with one unpaired electron and 77% of the atoms' spin on four Te, it has 3 Te at 2.83 to 2.99 Å and 2 Mg at 3.26 to 3.36 Å, and one Mg atom has moved 2.4 Å away from it.", "Formation energy, not settled: 2.30 eV with the Fermi level in mid-gap (2.00 eV at the valence-band top and 1.71 eV at the conduction-band bottom), under the conditions of growth that favour the defect most, with a chemical potential, counted from the element at 0 K, of −0.09 eV for Te, in equilibrium with solid MgTe from the Materials Project and solid MgTe₂ from the Materials Project. Under the conditions that favour it least, it costs 0.98 eV more. These energies put the crystal 15 meV per atom above its competing phases of other formulas, which is within the functional's error, so it is taken as level with them, which narrows the chemical potentials' range or fixes them.", "At a charge of −1 the defect can capture an electron from the conduction-band bottom, which frees 0.35 eV. Its luminescence isn't settled, since its levels aren't, so these numbers are only for information. The atoms then move, by 10.0 amu^½ Å in mass-weighted distance, and give 0.48 eV to phonons, which is more than that, so it gives off no light. Of that relaxation, 0.04 eV is the correction for the cell's size, mostly for the ions' polarisation beyond it. The motion and its forces are only those within the cell. By the forces that set off that motion, the phonons' mean energy is 15 meV, and so the Huang–Rhys factor is 31. The two states' parabolas cross 0.01 eV up, which is the classical barrier to capture without light. Any error in HSE06's gap passes into these energies. This capture is at the level (−1/−2), 2.24 eV above the valence-band top and 0.35 eV below the conduction-band bottom. That isn't among the levels above, since the state at a charge of −1 misses being stable by 0.05 eV where it comes nearest. In that state the hole traps itself. It is shared by two Te, which close from 3.30 to 3.06 Å and hold 31% and 22% of its orbital.", "At a charge of −2 at least one starting structure didn't settle, or rearranged the whole cell, and is left out. That near the valence-band top, and at so high a charge, (+3/+1) may not lie in the gap at all, given the error of the correction for the cell's size. That near the conduction-band bottom, and at so high a charge, (0/−2) may not lie in the gap at all, given the error of the correction for the cell's size.", "These further numbers aren't settled. Another state at a charge of −2 isn't counted, since the whole cell rearranged. If it is counted, then by r²SCAN+rVV10's own states, at +4, +3, +2, +1, 0, −1 and −2, without the trapped one, (0/−2) lies 0.45 eV below the conduction-band bottom.", "Each charge's spin was chosen at a k-point that splits degenerate levels, and in PBEsol unless another came close there, so a higher one may be the true one. Only its likeliest places were calculated, so a lower one may have been missed. At a charge of +3 it has pushed one Mg so far that it may have taken that atom's site, and left that atom as the interstitial. The two may then cost less apart. Only the nearest neighbours are listed, so longer bonds may be left out."]}, "run_times": {"this_property": ["Our DFT code, r²SCAN single point, 2 runs (12 atoms): 14 s (3×3×3 k-mesh) and 23 s (5×5×5 k-mesh) on 4 vCPUs.", "Our DFT code, r²SCAN single point with band energies, 3 runs (12 atoms): from 13 s (3×3×3 k-mesh, bands at 5 k-points) to 76 s (4×4×4 k-mesh, bands at 4 k-points) on 4 vCPUs, summing to 1.9 min.", "Our DFT code, HSE06 single point with band energies (12 atoms, 3×3×3 k-mesh, bands at 3 k-points): 2.2 min on 16 vCPUs (AMD EPYC).", "Our DFT code, r²SCAN DFPT Γ-point phonons, permittivity and Born charges with their ground state (12 atoms, 36 k-points, 6×6×6 k-mesh for the density and further k-points of its own for the field's response): 9 s on one H100 GPU.", "pydefect, finite-size charge corrections, 36 runs: 2 to 3 s each on 4 vCPUs, summing to 78 s.", "Its runs, timed or not, include those on the perfect crystal, and any on an element, but not those behind its hull of competing phases."]}}